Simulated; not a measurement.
{"property": "adsorption energy", "adsorbate": "O3", "adsorbate_name": "ozone", "adsorbate_formula": "O3", "surface": "bare Pd(111)", "series": ["Adsorption of oxidants on bare Pd(111), changing the oxidant", "Adsorption of O3 on the close-packed faces of bare metals, changing the metal"], "definition": "The energy of the slab with one adsorbate, less those of the relaxed clean slab and the free adsorbate, so that a negative one means binding. It has no zero-point, thermal or spin–orbit term.", "method": "Plane-wave PAW DFT, with a dipole correction and Gaussian smearing of 0.2 eV, extrapolated to none. r²SCAN+rVV10 relaxed the slabs at a cutoff of 570 eV with a shifted 2×2 mesh, and their energies are single points with a shifted 3×3 mesh. rev-vdW-DF2 and vdW-DF2 each relaxed the lowest structure and its references again, with no search of its own (so a looser form may be lower in it) and with the slab scaled to its own lattice, at 510 eV (570 for vdW-DF2). The free adsorbate is in a box, at Γ with 0.01 eV of smearing. The DFT code's cutoffs are the middle of a smooth edge, and its single points have its search for lower electronic states. The slab's runs have no spin, though r²SCAN+rVV10 would lower the clean one's free energy at this smearing by 0.43 eV by making it magnetic, which is probably an artefact.", "slab": "The slab was cut from the bulk crystal, with 4 atomic layers. The lowest 2 are held at the bulk's places. Its cell has 64 Pd, and one adsorbate on one side, which is 0.95 per nm².", "search": "The learned potential PET-MAD with D3 and another learned potential proposed poses from 208 starts and 24 further moves. DFT took a few steps in 7 trials, and went on to relax 4. The search was for the whole molecule, and didn't look for its reactions, whose products may lie much lower. Starts were put in contact, so a barrier may lie between the gas and a structure here.", "known_errors": "Against 16 measured energies of NH₃ and small organic molecules on Cu, Ag, Au and Pt, r²SCAN+rVV10 failed our check. It missed them by 0.22 eV on average (31% of their mean), always binding too strongly, and changes between like cases by 0.22 eV (42%). The other methods' errors in the energies were 11% in rev-vdW-DF2, 34% in vdW-DF2 and 55% in RPBE (4 cases). Against the RPA on its own structures, on Cu, Ru, Mo and TiN, r²SCAN+rVV10 bound molecules more strongly by 0.42 eV on average (44%, in 38 cases), and atoms and radicals by 0.45 eV (12%, in 17). rev-vdW-DF2 did so by 21% and 13%. In 70 random cases, two searches that were at least as thorough as this one differed by over 0.05 eV in five (by up to 1.2 eV, or about 50%), and in a sixth only one of them found a minimum with the molecule whole. So a lower structure is missed in a few per cent or more. In 25 cases, 1.3 to 2 times the area moved the energy by 0.02 eV on average (1%), and 0.19 at most. On ten metallic faces two more held layers moved CO's and O's energies by 0.06 eV on average (2%), and by 0.13 at most.", "adsorption_energy_eV": {"r²SCAN+rVV10": -2.29, "rev-vdW-DF2": -1.86, "vdW-DF2": -1.81}, "agreement": "The 3 functionals agree on the sign. They span 0.48 eV, or 21% of r²SCAN+rVV10's value.", "lower_product_from_another_start": {"about": "So in r²SCAN+rVV10 the whole adsorbate is at best metastable. The barrier to this wasn't calculated and may be high, and other products may lie lower.", "binding": "It is split into O2 (bonded to the surface's Pd) and O (bonded to the surface's Pd). Within the adsorbate 1 O–O bond opened.", "energy_from_the_same_zero_eV": {"r²SCAN+rVV10": -4.21, "rev-vdW-DF2": -3.68, "vdW-DF2": -3.59}}, "log10_of_the_desorption_rate_per_s": {"about": "Only an estimate, which takes the binding energy for the barrier. Its prefactor of 1e16 per second is assumed, and could be off by two or three powers of ten. Each 0.1 eV of error in the energy is about another, and r²SCAN+rVV10 mostly binds too strongly, so the true rate is probably higher, and may lie outside the range. A reaction may come first.", "150 °C": {"r²SCAN+rVV10": -11, "range_over_the_functionals": [-11, -6]}, "300 °C": {"r²SCAN+rVV10": -4, "range_over_the_functionals": [-4, 0]}}, "in_r²SCAN+rVV10": {"geometry": {"about": "A bond here is a distance within 0.4 Å of the sum of two covalent radii, or 0.3 Å with H.", "binding": "3 of its O are each bonded to 1 Pd of the surface.", "bonds_to_the_surface": {"adsorbate O (which had bonds to 1 O) to surface Pd": {"ang": [2.0, 2.01], "bond_index_ICOBI": [0.43, 0.43]}, "adsorbate O (which had bonds to 2 O) to surface Pd": {"ang": [2.31], "bond_index_ICOBI": [0.15]}}, "height_of_its_lowest_O_over_the_outermost_Pd_ang": 1.95, "its_most_changed_bonds_free_and_adsorbed_ang": {"O–O": [[1.257, 1.396], [1.257, 1.395]]}, "angles_free_and_adsorbed_deg": {"at its bonded O": [[118.2], [110.2]]}, "largest_move_in_the_slab_but_for_H_ang": {"Pd": 0.1}, "shortest_distance_to_its_periodic_images_ang": 8.71}, "parts_of_the_energy_eV": {"straining_the_slab": 0.07, "straining_the_adsorbate": 0.84, "joining_the_two_in_those_shapes": -3.2}, "rVV10's_term_within_the_whole_eV": -0.27, "bader_charges_e": {"net_on_the_adsorbate's_atoms": -0.75, "at_its_closest_bonds_before_and_after": {"adsorbate O (which had bonds to 1 O)": [-0.12, -0.36], "adsorbate O (which had bonds to 2 O)": [0.23, -0.03], "surface Pd": [-0.03, 0.23]}}, "dipole_of_the_free_adsorbate_debye": 0.65, "work_function_clean_and_covered_eV": [5.33, 5.73], "d_band_centre_of_the_clean_site_from_the_fermi_level_eV": {"Pd": -1.82}, "vibrations": {"about": "Harmonic and unscaled. The slab is fixed. Modes against the surface are rough, and those under 100 cm⁻¹ aren't listed.", "free_per_cm": [1244, 1152, 749], "adsorbed_per_cm": [823, 572, 563, 465, 392, 300, 163], "change_of_zero_point_energy_on_adsorption_eV": 0.02}, "structure": {"about": "In Å, from the slab's nearest atom, with z along the outward normal.", "cell_ang": [[11.004, 0.0, 0.0], [-5.502, 9.529, 0.0], [0.0, 0.0, 24.0]], "adsorbate": ["O -2.60 -0.46 1.93", "O -1.46 -1.26 2.01", "O -0.31 -0.46 1.93"], "nearest_atoms_of_the_slab": ["Pd 0.00 0.00 0.00", "Pd -2.91 0.00 0.00", "Pd -1.46 -2.38 -0.01", "Pd 1.32 -2.41 -0.05", "Pd -4.23 -2.41 -0.05", "Pd 2.71 0.00 -0.03", "Pd -5.62 0.00 -0.03", "Pd -1.46 2.37 -0.04", "Pd 1.31 2.40 -0.03", "Pd -4.22 2.40 -0.03"]}}, "as_the_other_functionals_relaxed_it": {"rev-vdW-DF2": {"lattice_longer_by_percent": 0.6, "bond_from_its_O_to_Pd_ang": 2.02}, "vdW-DF2": {"lattice_longer_by_percent": 5.1, "binding": "2 of its O are each bonded to 1 Pd of the surface.", "bond_from_its_O_to_Pd_ang": 2.07}}, "orbital_levels_from_the_vacuum_eV": {"about": "An empty level within 1.2 eV of the vacuum is left out.", "r²SCAN+rVV10": {"free_adsorbate": {"highest_filled": -8.2, "lowest_empty": -6.0}}}, "runs_below": "They are those on the slab with its adsorbate, and any that ran out of memory. The references' had like inputs, and are left out with their warnings. The first steps were stopped after six on purpose, which the DFT code can call a failure.", "run_times": ["relaxations with a learned potential, and not DFT (67 atoms): 36 s on one shared H100.", "search for poses with the learned potential PET-MAD-S 1.6.0 and D3 (67 atoms): 388 s on 16 vCPUs (Intel Xeon).", "r²SCAN+rVV10 first steps from several poses in the DFT code, 4 runs (67 atoms): 80 to 621 s each on 8 vCPUs (AMD EPYC, Intel Xeon).", "r²SCAN+rVV10 relaxation, 3 runs (67 atoms): 310 to 520 s each on 8 vCPUs (AMD EPYC).", "r²SCAN+rVV10 forces at displaced structures, for vibrations, in the DFT code (67 atoms): 914 s on 8 vCPUs (AMD EPYC).", "r²SCAN+rVV10 single point, 2 runs (67 atoms): 253 to 697 s each on 8 vCPUs (AMD EPYC).", "rev-vdW-DF2 relaxation, 2 runs (67 atoms): 78 to 347 s each on 8 vCPUs (AMD EPYC, Intel Xeon).", "rev-vdW-DF2 single point, 2 runs (67 atoms): 64 to 76 s each on 8 vCPUs (AMD EPYC).", "vdW-DF2 relaxation, 2 runs (67 atoms): 119 to 463 s each on 8 vCPUs (AMD EPYC, Intel Xeon).", "vdW-DF2 single point, 2 runs (67 atoms): 77 to 344 s each on 8 vCPUs (AMD EPYC, Intel Xeon)."]}